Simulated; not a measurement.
{"formula": "Rb4AgPu3O12", "space_group": "I4/m", "property": "magnetic ground state among collinear orders", "method": {"name": "r²SCAN+U (U = 1 eV on Pu)", "program": "dft", "known_error": "Our tests don't give its error for the magnetic order of a compound of Np or Pu, and it can choose the wrong order, or give one to a crystal that really has none."}, "notes": ["The moments are spins alone, and a site's is that within a sphere whose radius is about 0.4 of its atom's shortest bond.", "A label such as Pu2 counts that element's sites, in the structure's order.", "The values with spin–orbit coupling rest on a further run, with no atom moved and the spins started along c. All the others leave it out. A small change in an actinide's spin doesn't show that the coupling matters little.", "The moments on plutonium are the spins alone, without the orbital moment, which opposes the spin and is usually as large or larger. The real moments on plutonium, and their order, may be quite different, or they may vanish.", "With spin–orbit coupling a gap in r²SCAN+U is usually too narrow, so it needn't be nearer the real one than the gap without.", "With a U, an order of the f orbitals can distort a crystal far more than it really does."], "caution": "Some of these results are doubtful; see the notes after them.", "values": {"magnetic_order": "ferrimagnetic", "kind_of_order_is_decided_in_this_method": false, "net_moment_μB_per_formula_unit": 3.0, "magnetisation_T": 0.11, "site_moments_μB": {"Pu2": 1.85, "Pu1": -1.13, "O4": 0.04, "O1": -0.08, "O3": -0.11, "O2": 0.06}, "with_spin_orbit": {"sizes_of_spin_moments_μB": {"Pu": {"from": 1.05, "to": 1.68}}, "net_spin_moment_μB_per_formula_unit": 2.75}, "without_it_on_the_same_k_points": {"sizes_of_spin_moments_μB": {"Pu": {"from": 1.13, "to": 1.85}}, "net_spin_moment_μB_per_formula_unit": 3.0}, "list_of_orders": [{"order": "the ground state's order (spins opposed in none of the Pu2–Pu2 pairs at 4.31 Å and all of the Pu1–Pu2 pairs at 4.33 Å)", "energy_meV_per_magnetic_atom": -1.0}, {"order": "spins opposed in none of the Pu2–Pu2 pairs at 4.31 Å and half of the Pu1–Pu2 pairs at 4.33 Å", "energy_meV_per_magnetic_atom": -1.0}, {"order": "parallel spins", "energy_meV_per_magnetic_atom": 0}, {"order": "spins opposed in all of the Pu2–Pu2 pairs at 4.31 Å and all of the Pu1–Pu2 pairs at 4.33 Å", "energy_meV_per_magnetic_atom": 6.6}]}, "structure": {"cell": {"a": 8.654, "c": 8.621}, "sites": [["Rb", "8f", 0.25, 0.25, 0.25], ["Ag", "2a", 0, 0, 0], ["Pu", "2b", 0, 0, 0.5], ["Pu", "4c", 0, 0.5, 0], ["O", "4d", 0, 0.5, 0.25], ["O", "4e", 0, 0, 0.2817], ["O", "8h", 0.0027, 0.2863, 0], ["O", "8h", 0.2598, 0.4984, 0]], "relaxed_in": "r²SCAN+U (U = 1 eV on Pu)", "starting_structure": "a calculated one from the Alexandria database"}, "ground_state": {"method": "r²SCAN+U", "program": "dft", "energy_above_hull_meV_per_atom": 3}, "notes_on_the_results": {"notes": ["By their coarse meshes of k-points, the list's energies can be several meV off.", "The crystal's structure is within 0.1 Å of space group I4/mmm.", "The crystal's relaxation began in space group Im-3m with 20 atoms in the primitive cell, and didn't keep that symmetry.", "The magnetic order is undecided, since the lowest states are too close to rank with confidence. One of them has opposed spins and no net moment, and the values are for another. Spins are parallel out to 4.31 Å, and opposed in all of the Pu1–Pu2 pairs at 4.33 Å and in all at 6.11 Å. The pairs that O bridges at over 140° are Pu–O–Pu at 4.31 Å (180°), all parallel; and Pu–O–Pu at 4.33 Å (179°), all opposed.", "This is the lowest state found from eight collinear starts. The list's distances and energies, per Pu, are from rougher runs with fewer k-points, on the structure relaxed from parallel spins. With the two compared states relaxed and with the full k-points, this state lies 1.7 meV per Pu below parallel spins. The list leaves out further states, from +2.4 up.", "The electrons with a U may settle in several states, and this is the lowest that a search found in this cell. The orbitals with a U have less symmetry than the starting structure, and the atoms were free to follow. A run that starts from free atoms' orbitals, with high parallel spins, ends instead in a metal. That lies 11 meV per atom above the lowest state that a search of the orbitals finds, with both on a starting guess that a learned potential had relaxed and DFT hadn't."]}}